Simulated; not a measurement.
{"formula": "RbKAgAs", "space_group": "P2_1/m", "property": "refractive index and optical absorption", "method": {"name": "r²SCAN+rVV10 by independent particles, moved to HSE06's gap, without excitons, local fields, phonons or spin–orbit coupling", "program": "dft", "known_error": "In our tests on 54 crystals with direct gaps over 1.2 eV, it missed the refractive index measured below the gap by 3% on average, while Abbe numbers were about a quarter too high, and absorption near the edge was often only half the measured."}, "notes": ["The onsets share the error of HSE06's gap. In our tests on 80 compounds of Cu or Ag, HSE06 missed the measured gap by 0.35 eV on average, and was usually too narrow.", "The remaining notes are on the crystal's structure and ground state.", "The gap in r²SCAN+rVV10 is typically 20 to 30% too narrow, by our tests."], "caution": "Some of these results are doubtful; see the notes after them.", "structure": {"cell": {"a": 6.288, "b": 6.018, "c": 6.645, "beta": 104.08}, "sites": [["Rb", "2e", 0.4575, 0.25, 0.817], ["K", "2e", 0.8075, 0.25, 0.485], ["Ag", "2a", 0, 0, 0], ["As", "2e", 0.2427, 0.25, 0.2674]], "relaxed_in": "r²SCAN+rVV10", "starting_structure": "a calculated one from the Open Quantum Materials Database"}, "values": {"refractive_index_at_long_wavelengths": 2.56, "electronic_permittivity": 6.54, "refractive_index_at_589_nm": 3.2, "refractive_index_at_589_nm_by_polarisation": {"at 38° from a": 2.64, "at 52° from c": 3.26, "along b": 3.63}, "birefringence_at_long_wavelengths": 0.408, "birefringence_at_589_nm": 0.989, "abbe_number": null, "onset_of_direct_absorption_at_1_per_μm_eV": 2.15, "onset_above_band_gap_eV": 0.33, "onset_of_direct_absorption_at_10_per_μm_eV": 2.34, "direct_absorption_at_589_nm_per_μm": 0.45, "efficiency_of_an_ideal_solar_cell_0.5_μm_thick_by_direct_absorption_percent": 18.3}, "ground_state": {"method": "r²SCAN+rVV10", "program": "dft", "energy_above_hull_meV_per_atom": 1, "magnetic_order": "none"}, "notes_on_the_results": {"notes": ["Every transition is moved up by 0.38 eV, which makes the least direct gap 1.88 eV, as in HSE06. The band gap in HSE06 is 1.82 eV, and without phonons nothing is absorbed between the two.", "The transition across r²SCAN+rVV10's least direct gap, at Γ, is weak: its Kane energy 2|p|²/m is 0.28 eV, as a mean over polarisations. The first transition at that point whose mean Kane energy is 1 eV or more lies 0.29 eV higher.", "Some polarisation reaches 1 per μm at 1.96 eV, and at 2.33 eV all of them do, a spread of 0.37 eV. The first polarisation lies at 15° from c and the last at 41° from c, 56° apart.", "Up to 9 eV, the mean ε₂, smoothed by 0.1 eV, has peaks of 12 at 3.4 eV and 6.7 at 4.9 eV.", "Light of 589 nm lies above the direct gap, so the index there is the real part of a complex one, which we haven't tested and which can change fast with the wavelength. The mean index rises by 0.6212 from 656 to 486 nm, for an Abbe number of 3.6, which doesn't count, since the crystal absorbs at or near those wavelengths.", "Sunlight (AM1.5G) offers 19.1 mA/cm² above the band gap of 1.82 eV, of which a film 500 nm thick on a mirror, with no reflection at its front, absorbs 13.1 by direct transitions. With only the radiative loss of a perfect absorber with that gap, a film's efficiency would be 18.3%."]}, "run_times": {"this_property": ["HSE06 single point with band energies (8 atoms, 72 k-points, bands at 5 k-points): 15 s on 16 vCPUs (AMD EPYC).", "r²SCAN+rVV10 single point with independent-particle optics (8 atoms, 72 k-points, 36-point k-mesh for the optics, 96 bands, k·p interpolation between the k-points): 73 s on 4 vCPUs (Intel Xeon).", "r²SCAN+rVV10 single point with independent-particle optics (8 atoms, 72 k-points, 1 k-point for the optics, 14 empty bands): 13 s on 4 vCPUs (AMD EPYC).", "Together these used 9.7 vCPU-minutes."]}}